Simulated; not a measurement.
{"formula": "Y5SiBi4", "space_group": "I4/m", "property": "Bader charges", "method": {"name": "r²SCAN+rVV10, with Bader's analysis of the density", "program": "our DFT code", "known_error": "In our tests on over 100 crystals, our DFT code's and VASP's mean charges of an element differed by 0.01 e in the median, and by about 0.3 e at most, in perchlorates, where our DFT code's match a calculation with all the electrons."}, "notes": ["A Bader charge is not an oxidation state: in a salt it's usually smaller, and in an alloy it also counts how the atoms share the space.", "Our own script averages the atoms' charges, and gives any maximum of the density on a bond between two like atoms of a non-metal or metalloid to those atoms.", "Electrons between the atoms, as in an electride, count as an atom's unless the density has a maximum there.", "The values leave out spin–orbit coupling."], "structure": {"cell": {"a": 9.802, "c": 6.213}, "sites": [["Y", "2a", 0, 0, 0], ["Y", "8h", 0.2175, 0.4029, 0], ["Si", "2b", 0, 0, 0.5], ["Bi", "8h", 0.0934, 0.6965, 0]], "relaxed_in": "r²SCAN+rVV10", "starting_structure": "a calculated one from the Alexandria database"}, "values": {"mean_charges_e": {"Y": 1.69, "Si": -2.01, "Bi": -1.61}, "mean_basin_volumes_Å3": {"Y": 17.3, "Si": 38.3, "Bi": 43.5}}, "ground_state": {"method": "r²SCAN+rVV10", "program": "our DFT code", "energy_above_hull_meV_per_atom": 86, "magnetic_order": "none"}, "run_times": {"this_property": ["Our DFT code, r²SCAN+rVV10 single point with Bader charges (10 atoms, 320 k-points): 16 s on 16 vCPUs (Intel Xeon)."]}}